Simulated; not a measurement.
{"formula": "Cs2AgSbBr6", "space_group": "Fm-3m", "property": "relaxed structure and formation energy", "method": {"name": "r²SCAN+rVV10", "program": "dft"}, "notes": ["A learned potential took the relaxation's first steps, and DFT finished it. No distortion of lower symmetry was looked for, except any that an order of spins or orbitals brings, so the crystal may be unstable against one.", "The values with spin–orbit coupling rest on a further run, with no atom moved. All the others leave it out.", "The hull is built from a list of measured and predicted phases of these elements, in the same method. Most of those were relaxed by a learned potential and then loosely by DFT, which in a few left the potential's cell as it was.", "In our tests the cohesive energies of 22 transition metals missed by 0.4 eV per atom on average, and a compound carries its elements' errors in proportion.", "The formation energy is relative to bcc Cs, fcc Ag, rhombohedral Sb and solid Br₂.", "Our list of phases has no other structure of this formula, so none was compared.", "The relaxed crystal is itself among the listed phases, one from the Materials Project.", "r²SCAN+rVV10 puts Cu's and Ag's filled d levels too high, so such a compound's gap is typically 1 to 2 eV too narrow, and can close."], "structure": {"cell": {"a": 11.132}, "sites": [["Cs", "8c", 0.25, 0.25, 0.25], ["Ag", "4a", 0, 0, 0], ["Sb", "4b", 0.5, 0.5, 0.5], ["Br", "24e", 0.2496, 0, 0]], "relaxed_in": "r²SCAN+rVV10", "before_relaxation": {"source": "a calculated one from the Materials Project", "space_group": "Fm-3m", "cell": {"a": 11.379}, "sites": [["Cs", "8c", 0.25, 0.25, 0.25], ["Ag", "4a", 0, 0, 0], ["Sb", "4b", 0.5, 0.5, 0.5], ["Br", "24e", 0.2516, 0, 0]]}}, "values": {"formation_energy_eV_per_atom": -1.242, "energy_above_hull_meV_per_atom": 0, "cohesive_energy_eV_per_atom": 2.88, "band_gap_eV": 1.04, "gap_is_direct": false, "least_direct_gap_eV": 2.19, "density_g_per_cm3": 4.69, "volume_Å3_per_atom": 34.49, "magnetic_order": "none", "formation_energy_with_spin_orbit_eV_per_atom": -1.236, "band_gap_with_spin_orbit_eV": 1.01, "least_direct_gap_with_spin_orbit_eV": 2.15, "dimensions_of_bonding": 3, "is_polar": false, "nearest_neighbours_Å": {"Ag–Br": 2.78, "Sb–Br": 2.79, "Cs–Br": 3.94}, "neighbours": {"Cs": "12 Br at 3.94 Å [CsBr₁₂ cuboctahedron]", "Ag": "6 Br at 2.78 Å [AgBr₆ octahedron]", "Sb": "6 Br at 2.79 Å [SbBr₆ octahedron]", "Br": "1 Ag at 2.78 Å, 1 Sb at 2.79 Å (Ag–Br–Sb 180°) and 4 Cs at 3.94 Å"}, "lowest_mixture_of_other_formulas": [{"formula": "Cs3Sb2Br9", "space_group": "P-3m1", "share_of_atoms": 0.7, "formation_energy_eV_per_atom": -1.349, "structure_is_from": "the Materials Project"}, {"formula": "CsAgBr2", "space_group": "Cmcm", "share_of_atoms": 0.2, "formation_energy_eV_per_atom": -1.254, "structure_is_from": "the Materials Project"}, {"formula": "AgBr", "space_group": "Fm-3m", "share_of_atoms": 0.1, "formation_energy_eV_per_atom": -0.436, "structure_is_from": "the Materials Project"}], "energy_above_that_mixture_meV_per_atom": -4}, "measured": ["Measured: band gap 1.64 eV (double perovskite, indirect)."], "notes_on_the_results": {"notes": ["Through its 6 Br, Ag shares corners with 6 Sb. Through its 6 Br, Sb shares corners with 6 Ag. That count leaves out Cs.", "No moments survive from a start with parallel spins.", "The band gap is indirect, from X to L. The least direct gap lies at a point near k = (0.75, 0.5, 0.25). Here k is in the reciprocal axes of the conventional cell."], "on_the_method": {"known_error": "On compounds with a large volume per atom in our tests, it missed measured formation enthalpies by 0.06 eV per atom and volumes by 1.7% on average. Its competing phases and elements may have used any of our builds. Put on one zero, their energies agreed within 0.13 meV per atom in nine of ten, but about one magnetic run in fifty ended in another state."}}, "run_times": {"relaxation_and_ground_state": ["r²SCAN+rVV10 single point, 3 runs (10 atoms): from 7 s (16 k-points) to 11 s (5×5×5 k-mesh) on 4 vCPUs (Intel Xeon), summing to 28 s.", "r²SCAN+rVV10 relaxation (10 atoms, 3×3×3 k-mesh, 5 steps): 14 s on 4 vCPUs (Intel Xeon).", "r²SCAN+rVV10 single point with band energies, 3 runs (10 atoms, 3×3×3 k-mesh): from 12 s (bands at 14 k-points) to 14 s (bands at 15 k-points) on 4 vCPUs (Intel Xeon), summing to 40 s.", "r²SCAN+rVV10+SOC single point with band energies (10 atoms, 16 k-points, bands at 7 k-points): 15 s on 16 vCPUs (Intel Xeon).", "Together these used 9.5 vCPU-minutes."]}}